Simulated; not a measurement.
{"formula": "Mg2Fe3Sn", "space_group": "R-3m", "property": "altermagnetism and spin splitting", "method": {"name": "r²SCAN", "program": "dft", "known_error": "Its classing of a given order agreed with a second analysis for all 137 antiferromagnets in our tests, so it is as sure as the calculated order and structure."}, "notes": ["The values leave out spin–orbit coupling.", "The remaining notes are on the crystal's structure and ground state.", "r²SCAN puts the magnetic metals Cr, Fe and Co too low in energy beside many of their compounds, so one that has been made can seem unstable, most of all where that element is among its competing phases.", "r²SCAN can give a metal moments that are too large, or that the real one lacks, and can choose the wrong order."], "structure": {"cell": {"a": 5.153, "c": 12.914}, "sites": [["Mg", "6c", 0, 0, 0.381], ["Fe", "9d", 0.5, 0, 0.5], ["Sn", "3a", 0, 0, 0]], "relaxed_in": "r²SCAN", "starting_structure": "a guess, made by putting other elements into a structure that a learned potential had relaxed, and scaling its cell"}, "values": {"is_altermagnet": false, "largest_spin_moment_within_a_sphere_μB": 2.75}, "ground_state": {"method": "r²SCAN", "program": "dft", "energy_above_hull_meV_per_atom": 230, "magnetic_order": "antiferromagnetic"}, "notes_on_the_results": {"notes": ["In the calculated order, spins are parallel out to 4.46 Å, and opposed in all of the Fe–Fe pairs at 4.55 Å and in none at 5.15 Å. The real crystal's pattern can be another.", "It isn't an altermagnet, since a translation takes one spin's atoms to the other's, which makes the two spins' bands the same at every k-point. None of the orders that were searched is one."]}}